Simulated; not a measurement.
{"formula": "NaBaYBr6", "space_group": "P-31c", "property": "electric field gradients and quadrupole couplings", "method": {"name": "r²SCAN+rVV10", "program": "dft", "known_error": "In our tests on 74 crystals, 83 quadrupole couplings of various elements lay typically 10% from the measured ones, and within 25% four times in five, though small ones can be far off."}, "notes": ["The gradients are for atoms at rest. Vzz is the tensor's principal value of largest size. A coupling is the size of eQVzz/h, for the isotope's tabulated quadrupole moment Q (Stone, IAEA, INDC(NDS)-0833, 2021).", "The remaining notes are on the crystal's structure and ground state.", "The gap of a halide in r²SCAN+rVV10 is typically 25 to 35% too narrow, by our tests."], "structure": {"cell": {"a": 7.355, "c": 13.586}, "sites": [["Na", "2c", "1/3", "2/3", 0.25], ["Ba", "2b", 0, 0, 0], ["Y", "2d", "2/3", "1/3", 0.25], ["Br", "12i", 0.0121, 0.369, 0.6311]], "relaxed_in": "r²SCAN+rVV10", "starting_structure": "a calculated one from the Alexandria database"}, "values": {"sites": {"Na": {"Vzz_1e21_V_per_m2": 0.043, "asymmetry": 0.0, "isotope": "23Na", "quadrupole_coupling_size_MHz": 0.108, "highest_NQR_line_MHz": 0.054}, "Ba": {"Vzz_1e21_V_per_m2": 0.69, "asymmetry": 0.0, "isotope": "137Ba", "quadrupole_coupling_size_MHz": 3.93, "highest_NQR_line_MHz": 1.97}, "Y": {"Vzz_1e21_V_per_m2": -0.29, "asymmetry": 0.0}, "Br": {"Vzz_1e21_V_per_m2": 9.25, "asymmetry": 0.64, "Vzz_axis": "at 14° to its shortest bond (to Y)", "isotope": "79Br", "quadrupole_coupling_size_MHz": 69.0, "highest_NQR_line_MHz": 36.8}}}, "ground_state": {"method": "r²SCAN+rVV10", "program": "dft", "energy_above_hull_meV_per_atom": 39, "magnetic_order": "none"}, "notes_on_the_results": {"notes": ["By Löwdin's projections, Br's p orbital along the axis of Vzz holds 1.77 electrons, and the two across it 1.87 each on average. These counts move charge from anions to cations, so they compare only between sites with like neighbours, and to about 0.03 electron. In our tests an imbalance of under 0.2 electron followed the gradient poorly."]}, "run_times": {"this_property": ["r²SCAN+rVV10 single point with electric field gradients (18 atoms, 75 k-points): 12 s on 16 vCPUs (Intel Xeon).", "r²SCAN+rVV10 single point (18 atoms, 75 k-points): 16 s on 16 vCPUs (Intel Xeon).", "Together these used 7.5 vCPU-minutes."]}}